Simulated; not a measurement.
{"material": "amorphous Ge₃₅Se₆₅", "family": "selector and phase-change alloys", "design": {"base": "Ge", "second": "Se", "second_percent": 65, "third": null, "third_percent": 0, "fourth": null, "fourth_percent": 0}, "nominal_atomic_percent": {"Ge": 35.0, "Se": 65.0}, "method": "A learned potential (a NEP) cooled 6 melts of about 100 atoms (starting temperature 1200 K) at 0.7 K/ps, under 0.3 GPa, and another, PET-MAD, annealed them. r²SCAN+rVV10 then relaxed each glass's atoms and volume at 0 K. The melts were cooled under a load, which was chosen to bring six trial glasses near their measured densities. So fast a quench leaves more disorder than a real glass has, and the composition may really crystallise or unmix. VASP then calculated the cells in r²SCAN+rVV10 at one k-point, without spin. A learned potential proposes how the ions follow a strain or a field, and directions in which it slides are pinned. That can leave one cell's modulus a fifth too high. The moduli are Voigt's averages, an upper bound. Neighbours are counted within 0.4 Å of the sum of their covalent radii but not across four-membered rings, and their means are over the atoms. The mean bond length averages each kind of bond's median. The formation energy is from the elements' crystals and molecules, with no correction. The electrons' responses are plain r²SCAN's. The spectrum is of independent electrons on a finer mesh, with the empty bands raised by HSE06's shift. Tauc's line is fitted where α is 100,000 to 400,000 per cm. The index is at 1550 nm, from that spectrum alone. The index leaves out the defects' absorption, below the Tauc gap or under 0.25 eV in r²SCAN. A nearly gapless cell's index can be a fifth from the others'.", "check_against_measurements": {"summary": "Against measurements on chalcogenide films and glasses, this method's mean error, and its root-mean-square error in a change, were: density 3% low and 4% (32 cases, and 1 with no value); Young's modulus 14% low and 20% (32 cases); index 7% high and 11% (18 cases); dielectric constant κ 4% high and 24% (8 cases, and 2 with no value); Tauc gap 22% low and 29% (27 cases). Over amorphous materials of all sorts, they were 1% high and 2% for 50 bond lengths, and 1% high and 13% for 53 coordination numbers. Between like materials the Tauc gap did no better than predicting no change. There were too few cases to judge dielectric constant κ. No formation energy or thermal conductivity was compared.", "properties": {"density": {"bar": "met", "least_change_taken_as_resolved": "10%"}, "Young's modulus": {"bar": "missed, with an error in a change of 20%, against a bar of 13% and 44% for predicting no change", "least_change_taken_as_resolved": "22%"}, "refractive index": {"bar": "missed, with an error in a change of 11%, against a bar of 3.5% and 22% for predicting no change", "least_change_taken_as_resolved": "13%"}, "mean bond length": {"bar": "missed, with an error in a change of 2.7% among films, against a bar of 2% and 22% for predicting no change", "least_change_taken_as_resolved": "4%"}, "mean coordination number": {"bar": "missed, with an error in a change of 13% (15% among films), against a bar of 10% and 69% for predicting no change", "least_change_taken_as_resolved": "17%"}}, "failed": {"Tauc gap, between like materials": "an error in a change of 29%, against a bar of 9% and 24% for predicting no change"}}, "remarks": ["Tauc's line is fitted to the cells' mean r²SCAN spectrum of independent electrons, raised by that much, where α is 100,000 to 400,000 cm⁻¹."], "density_g_per_cm3": {"mean": 4.23, "standard_error": 0.032, "cells": 6}, "youngs_modulus_gpa": {"mean": 16.107, "standard_error": 1.178, "cells": 6}, "refractive_index": {"mean": 2.54, "standard_error": 0.018, "cells": 4}, "static_dielectric_constant": {"mean": 8.97, "standard_error": 0.255, "cells": 4}, "tauc_gap_ev": {"mean": 1.35, "standard_error": 0.067, "cells": 4}, "mean_coordination": {"mean": 2.69, "standard_error": 0.004, "cells": 6}, "mean_bond_length_angstrom": {"mean": 2.385, "standard_error": 0.001, "cells": 6}, "formation_energy_ev_per_atom": {"mean": -0.199, "standard_error": 0.002, "cells": 6}, "neighbours": {"Ge": {"Ge": {"number": 0.105, "median_distance_angstrom": 2.539}, "Se": {"number": 3.752, "median_distance_angstrom": 2.383}}, "Se": {"Ge": {"number": 2.021, "median_distance_angstrom": 2.383}, "Se": {"number": 0.041, "median_distance_angstrom": 2.36}}}, "spectrum": {"note": "Near and below the gap it includes the defect states that so fast a quench leaves.", "photon_energy_ev": [0.3, 0.8, 1.3, 1.8, 2.3, 2.8, 3.3, 3.8, 4.3], "epsilon_2": [0.0, 0.0, 0.031, 0.521, 1.768, 3.678, 4.896, 5.074, 5.593]}, "notes_on_the_results": {"remarks": ["HSE06's highest filled and lowest empty levels at Γ, which may be a defect's, lie 1.52, 1.87, 1.29, 1.31 eV apart in the cells. It puts the six levels on each side of the gap 0.54 eV further apart, on average, than r²SCAN does.", "The cells' own indices are 2.493, 2.561, 2.530, 2.577, and those cells' mean density is 4.244 g/cm³."]}, "run_times": ["melt and quench on a learned NEP in LAMMPS, and an anneal on PET-MAD-S 1.6, 6 runs (100 atoms): 713 to 1,383 s each on 4 vCPUs (AMD EPYC, Intel Xeon).", "r²SCAN+rVV10 relaxation in VASP, 6 runs (100 atoms): 389 to 2,825 s each on 16 vCPUs (AMD EPYC, Intel Xeon).", "r²SCAN response to a field in VASP, 4 runs (100 atoms): 1,396 to 2,297 s each on 16 vCPUs (AMD EPYC).", "r²SCAN+rVV10 force constants in VASP, 4 runs (100 atoms): 418 to 488 s each on 16 vCPUs (AMD EPYC, Intel Xeon).", "r²SCAN+rVV10 elastic constants in VASP, 6 runs (100 atoms): 781 to 1,011 s each on 16 vCPUs (AMD EPYC, Intel Xeon).", "HSE06 levels in VASP, 4 runs (100 atoms): 139 to 210 s each on 16 vCPUs (AMD EPYC, Intel Xeon).", "r²SCAN optical spectrum in VASP, 4 runs (100 atoms): 366 to 671 s each on 16 vCPUs (AMD EPYC, Intel Xeon)."]}